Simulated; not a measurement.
{"formula": "C8H10BrNO", "space_group": "P-1", "property": "spin–orbit splittings at the band edges", "method": {"name": "r²SCAN with spin–orbit coupling", "program": "dft", "known_error": "In our tests on 11 semiconductors with no atom heavier than tellurium, r²SCAN's split-off energies were typically 5% under the measured ones (in Carrier and Wei, arXiv:cond-mat/0403409), while its gaps are usually too narrow, and its spin splittings have had only one test against measurement (Sakano et al., arXiv:1205.3005)."}, "notes": ["The bands, and so the gap, were made self-consistent with spin–orbit coupling, with no atom moved.", "The crystal has an inversion, which with time reversal keeps every level twofold, so no band's spins are split.", "Coordinates of k are in the reciprocal axes of the conventional cell.", "The remaining notes are on the crystal's structure and ground state.", "In a crystal of molecules, the gap in r²SCAN+rVV10 was typically 35 to 45% narrower than by G₀W₀ in our tests."], "structure": {"cell": {"a": 5.027, "b": 9.127, "c": 9.268, "alpha": 77.19, "beta": 87, "gamma": 72.96}, "sites": [["C", "2i", 0.0803, 0.066, 0.2636], ["C", "2i", 0.0811, 0.8029, 0.3842], ["C", "2i", 0.1232, 0.1884, 0.7154], ["C", "2i", 0.1276, 0.9263, 0.8344], ["C", "2i", 0.1359, 0.6464, 0.9636], ["C", "2i", 0.1827, 0.9309, 0.3723], ["C", "2i", 0.2292, 0.0555, 0.8237], ["C", "2i", 0.2469, 0.7834, 0.9503], ["H", "2i", 0.0905, 0.3186, 0.0268], ["H", "2i", 0.0569, 0.4246, 0.7026], ["H", "2i", 0.1604, 0.1653, 0.2581], ["H", "2i", 0.1593, 0.6983, 0.47], ["H", "2i", 0.1823, 0.6023, 0.8618], ["H", "2i", 0.2333, 0.5548, 0.058], ["H", "2i", 0.3152, 0.3488, 0.5978], ["H", "2i", 0.3404, 0.9249, 0.4506], ["H", "2i", 0.3678, 0.31, 0.7845], ["H", "2i", 0.3892, 0.0507, 0.8996], ["O", "2i", 0.4346, 0.7793, 0.0324], ["N", "2i", 0.2262, 0.3248, 0.7019], ["Br", "2i", 0.3584, 0.3933, 0.3466]], "relaxed_in": "r²SCAN+rVV10", "starting_structure": "a measured one from the Crystallography Open Database"}, "values": {"r²SCAN_gap_without_the_coupling_eV": 2.82, "r²SCAN_gap_with_the_coupling_eV": 2.75, "valence_top_at": "near k = (−0.17, 0.17, 0.33)", "conduction_bottom_at": "zone-boundary point k = (0.5, 0, 0)", "valence_spin_splitting_meV": 0, "valence_spin_splitting_coefficient_α_eV_Å": 0, "conduction_spin_splitting_meV": 0, "conduction_spin_splitting_coefficient_α_eV_Å": 0}, "ground_state": {"method": "r²SCAN+rVV10", "program": "dft", "energy_above_hull_meV_per_atom": 156, "magnetic_order": "none"}, "notes_on_the_results": {"notes": ["Without the coupling, neither edge is a threefold level that lies clear of the other bands, so no split-off energy is given.", "The remaining notes are on the crystal's structure and ground state.", "Its volume ends 6% smaller than in the measured structure from which it began. The calculation leaves out thermal and zero-point expansion."]}, "run_times": {"this_property": ["r²SCAN single point, 2 runs (42 atoms): 9 s (30 k-points) and 16 s (108 k-points) on 16 vCPUs.", "r²SCAN single point with band energies, 2 runs (42 atoms, 30 k-points): 9 s (bands at 37 k-points) and 16 s (bands at 70 k-points) on 16 vCPUs.", "r²SCAN+SOC single point with band energies (42 atoms, 30 k-points, with a search for the band edges over many further k-points): 25 s on 16 vCPUs (AMD EPYC).", "Together these used 20 vCPU-minutes."]}}